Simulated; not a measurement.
{"formula": "NdCoSi3", "space_group": "I4mm", "property": "electric field gradients and quadrupole couplings", "method": {"name": "r²SCAN", "program": "our DFT code", "known_error": "In our tests on 74 crystals, 83 quadrupole couplings of various elements lay typically 10% from the measured ones, and within 25% four times in five, though small ones can be far off."}, "notes": ["The gradients are for atoms at rest. Vzz is the tensor's principal value of largest size. A coupling is the size of eQVzz/h, for the isotope's tabulated quadrupole moment Q (Stone, IAEA, INDC(NDS)-0833, 2021). A site's number counts its element's sites in the structure's order.", "In our tests on five metals of lanthanides with 4f in the core, each relaxed in both codes, our DFT code's and VASP's gradients at atoms other than the lanthanide and Pt differed by up to a quarter, and small ones and their asymmetries by more.", "Any hyperfine field from the 4f moments of Nd is left out.", "The remaining notes are on the crystal's structure and ground state.", "Nd is calculated as trivalent, with its 4f electrons held in the core, so their moment and levels are left out. Its PAW file is pslibrary's, regenerated with an added f projector that was set by agreement with VASP."], "caution": "Some of these results are doubtful; see the notes after them.", "structure": {"cell": {"a": 4.117, "c": 9.574}, "sites": [["Nd", "2a", 0, 0, 0], ["Co", "2a", 0, 0, 0.3427], ["Si", "2a", 0, 0, 0.5776], ["Si", "4b", 0, 0.5, 0.2436]], "relaxed_in": "r²SCAN", "starting_structure": "a calculated one from the Materials Project"}, "values": {"sites": {"Nd": {"Vzz_1e21_V_per_m2": null}, "Co": {"Vzz_1e21_V_per_m2": -1.78, "asymmetry": 0.0, "Vzz_axis": "along c (towards a neighbouring Si)", "isotope": "59Co", "quadrupole_coupling_size_MHz": 18.1, "highest_NQR_line_MHz": 3.87}, "Si1": {"Vzz_1e21_V_per_m2": -3.26, "asymmetry": 0.0}, "Si2": {"Vzz_1e21_V_per_m2": 5.76, "asymmetry": 0.25}}}, "ground_state": {"method": "r²SCAN", "program": "our DFT code", "energy_above_hull_meV_per_atom": 0, "magnetic_order_without_4f_moments": "none"}, "notes_on_the_results": {"notes": ["In 10²¹ V/m², Vzz comes out as +2.82 (asymmetry 0.00) at Nd. That isn't given as a value, since the 4f electrons are frozen as a round shell, which leaves out their own gradient.", "By Löwdin's projections, Co's d orbitals hold 8.08 electrons, and dxy + dx²−y² − (dxz + dyz)/2 − dz² is −0.04, with z along the axis of Vzz. These counts move charge from anions to cations, so they compare only between sites with like neighbours, and to about 0.03 electron. A positive imbalance makes Vzz more positive, but uneven p orbitals, which aren't counted, often outweigh it.", "At Si1 and Si2, a coarser mesh of k-points may change the gradient by up to a quarter, or by 0.04 × 10²¹ V/m² where it is small."]}, "run_times": {"this_property": ["Our DFT code, r²SCAN single point with electric field gradients, 2 runs (5 atoms): 9 s (2,304 k-points) and 25 s (4,800 k-points) on 4 vCPUs (AMD EPYC).", "Our DFT code, r²SCAN single point (5 atoms, 1,152 k-points): 12 s on 4 vCPUs (AMD EPYC).", "Together these used 3.1 vCPU-minutes."]}}